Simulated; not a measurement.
{"formula": "Zr3Pd2PtIn3", "space_group": "P-62m", "property": "plasma frequency and Fermi velocity", "method": {"name": "r²SCAN", "program": "The DFT code and BoltzTraP2 26.3.1", "known_error": "In our tests on 28 metals, its plasma frequencies missed the measured ones by 13% in the median and were mostly too high, most of all in the magnets Fe and FeSn, at 1.7 and 2.6 times the measured."}, "notes": ["BoltzTraP2 interpolated the bands from 260 irreducible k-points. The sums over the Fermi surface are at 300 K, without spin–orbit coupling. The plasma frequency is Drude's, unscreened. All electrons are taken to have one mean free path λ, which isn't calculated. Correlations that make electrons heavier are left out."], "caution": "Some of these results are doubtful; see the notes after them.", "structure": {"cell": {"a": 7.465, "c": 3.648}, "sites": [["Zr", "3f", 0.3937, 0, 0], ["Pd", "2d", "1/3", "2/3", 0.5], ["Pt", "1a", 0, 0, 0], ["In", "3g", 0.7288, 0, 0.5]], "relaxed_in": "r²SCAN", "starting_structure": "a calculated one from the Open Quantum Materials Database"}, "values": {"plasma_frequency_eV": 2.54, "rms_fermi_velocity_1e5_m_per_s": 3.92, "resistivity_times_mean_free_path_1e-16_ohm_m2": 30.4, "lowest_plasma_frequency_eV": 0.67, "highest_plasma_frequency_eV": 4.29, "resistivity_times_mean_free_path_along_best_axis_1e-16_ohm_m2": 10.6, "resistivity_times_mean_free_path_along_worst_axis_1e-16_ohm_m2": 419}, "ground_state": {"method": "r²SCAN", "program": "dft", "energy_above_hull_meV_per_atom": 40, "magnetic_order": "none"}, "notes_on_the_results": {"notes": ["The plasma frequency is 0.67 eV in the ab plane and 4.29 along c, with a root mean square of 2.54. On their own k-mesh, these sums have 0.31 states per eV and atom at the Fermi level.", "The resistivity times λ is 419 × 10⁻¹⁶ Ω m² in the ab plane and 10.6 along c, with a harmonic mean of 30.4.", "Its free electrons move almost only along one direction. Such a metal often opens a gap by a Peierls distortion, which needs a larger cell or less symmetry than the relaxation allows."]}, "run_times": {"this_property": ["r²SCAN single point with band energies, 2 runs (9 atoms, 297 k-points): 26 s (bands at 56 k-points) and 36 s (bands at 120 k-points) on 4 vCPUs (AMD EPYC).", "r²SCAN single point with band energies, 3 runs (9 atoms, 297 k-points): from 19 s (bands at 260 k-points) to 29 s (bands at 320 k-points) on 16 vCPUs (AMD EPYC), summing to 73 s.", "BoltzTraP2, band interpolation and Boltzmann transport, 3 runs (9 atoms, 5 bands): from 3 s (56 irreducible k-points) to 4 s (260 irreducible k-points) on 4 vCPUs (AMD EPYC), summing to 11 s.", "Together these used 24 vCPU-minutes."]}}